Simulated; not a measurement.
{"formula": "Y3AgSnS7", "space_group": "P6_3", "property": "Mössbauer parameters", "of": {"nucleus": "119Sn"}, "method": {"name": "r²SCAN", "program": "dft", "known_error": "In our tests its isomer shifts missed 27 measured ones by 0.12 mm/s on average, and its splittings were typically a quarter off, and too large for tin(II)."}, "notes": ["The parameters are for atoms at rest. Velocities are for the γ ray of 23.87 keV. The splitting has the sign of eQVzz, for the excited level's tabulated quadrupole moment Q of −132 mb (Stone, IAEA, INDC(NDS)-0833, 2021).", "The isomer shift is against CaSnO₃ or SnO₂, from the density at the nucleus by a straight line that is fitted to the measured shifts of 27 sites. How well it ranks similar crystals hasn't been tested.", "Spin–orbit coupling is left out, which can move the gradients at and beside Sn. In our tests it moved some heavy elements' by next to nothing, and Bi's in Bi₂Se₃ by over half.", "The remaining notes are on the crystal's structure and ground state.", "r²SCAN puts Cu's and Ag's filled d levels too high, so such a compound's gap is typically 0.6 to 1.1 eV too narrow, and can close."], "values": {"sites": {"Sn": {"isomer_shift_mm_per_s": 1.37, "quadrupole_splitting_mm_per_s": 0.3, "Vzz_1e21_V_per_m2": -3.65, "asymmetry": 0, "Vzz_axis": "along c (towards a neighbouring S)"}}}, "structure": {"cell": {"a": 9.785, "c": 6.264}, "sites": [["Ag", "2a", 0, 0, 0], ["Y", "6c", 0.1535, 0.3628, 0.2445], ["Sn", "2b", "1/3", "2/3", 0.806], ["S", "2b", "1/3", "2/3", 0.4247], ["S", "6c", 0.0847, 0.5626, -0.0108], ["S", "6c", 0.1223, 0.2717, 0.661]], "relaxed_in": "r²SCAN", "starting_structure": "a guess, made by putting other elements into another crystal's structure, and relaxing or resizing it with learned potentials"}, "ground_state": {"method": "r²SCAN", "program": "dft", "energy_above_hull_meV_per_atom": 41, "magnetic_order": "none"}, "notes_on_the_results": {"notes": ["By Löwdin's projections, Sn's valence shell holds 1.16 s and 1.96 p electrons, of which the p orbital along the axis of Vzz holds 0.67 electrons, and the two across it 0.65 each on average. These counts move charge from anions to cations, so they compare only between sites with like neighbours, and to about 0.03 electron. In our tests an imbalance of under 0.2 electron followed the gradient poorly. In a few test crystals an s electron was worth about +3.6 mm/s of shift, and a p electron −0.4."]}, "run_times": {"this_property": ["r²SCAN single point with electric field gradients (24 atoms, 96 k-points): 13 s on 16 vCPUs (AMD EPYC).", "r²SCAN single point (24 atoms, 96 k-points): 20 s on 16 vCPUs (AMD EPYC).", "Together these used 8.8 vCPU-minutes."]}}